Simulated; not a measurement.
{"formula": "Nb2Fe3Co", "space_group": "R-3m", "property": "magnetic ground state among collinear orders", "method": {"name": "r²SCAN", "program": "dft", "known_error": "On metals of V to Ni other than oxides and halides in our tests, it told rightly whether a magnet has a net moment or is an antiferromagnet in 82 of 96, made strong magnets' net moments 14% too large on average, and gave moments to 13 of 22 that have no magnetic order. Its competing phases and elements may have used any of our builds. Put on one zero, their energies agreed within 0.13 meV per atom in nine of ten, but about one magnetic run in fifty ended in another state."}, "notes": ["The moments are spins alone, and a site's is that within a sphere whose radius is about 0.4 of its atom's shortest bond.", "The polarisation is averaged over about 0.1 eV.", "Moments that are too large can reverse the polarisation's sign, as they do in iron.", "r²SCAN puts the magnetic metals Cr, Fe and Co too low in energy beside many of their compounds, so one that has been made can seem unstable, most of all where that element is among its competing phases.", "In our tests r²SCAN made most magnetic metals' net moments too large, a few by over half. A weak moment can be several times too large, and even a large one may not be real."], "caution": "Some of these results are doubtful; see the notes after them.", "structure": {"cell": {"a": 4.89, "c": 11.837}, "sites": [["Nb", "6c", 0, 0, 0.3747], ["Fe", "9d", 0.5, 0, 0.5], ["Co", "3a", 0, 0, 0]], "relaxed_in": "r²SCAN", "starting_structure": "a calculated one from the Alexandria database"}, "values": {"magnetic_order": "ferromagnetic", "kind_of_order_is_decided_in_this_method": true, "net_moment_μB_per_formula_unit": 9.36, "magnetisation_T": 1.34, "site_moments_μB": {"Nb": 0.1, "Fe": 2.63, "Co": 1.8}, "spin_polarisation_at_fermi_level_percent": 19, "list_of_orders": [{"order": "parallel spins", "energy_meV_per_magnetic_atom": 0}, {"order": "spins opposed in half of the Co–Fe pairs at 2.43 Å and all of the Fe–Fe pairs at 4.19 Å", "energy_meV_per_magnetic_atom": 27}, {"order": "spins opposed in 1/6 of the Co–Fe pairs at 2.43 Å and 1/3 of the Fe–Fe pairs at 4.19 Å", "energy_meV_per_magnetic_atom": 39}]}, "ground_state": {"method": "r²SCAN", "program": "dft", "energy_above_hull_meV_per_atom": 59}, "notes_on_the_results": {"notes": ["By their coarse meshes of k-points, the list's energies can be several meV off.", "Another structure of this formula, one from Alexandria in space group P6_3/mmc, lies 7 meV per atom below the crystal.", "This is the lowest state found from 11 collinear starts. The list's distances and energies, per Fe or Co atom, are from rougher runs with fewer k-points, on the structure relaxed from parallel spins. With the two compared states relaxed and with the full k-points, the best other state lies 9.2 meV per Fe or Co atom higher. The list leaves out further states, from +147 up.", "The best other state, which lay at +27 meV per Fe or Co atom in the rougher runs, has relaxed into a structure that differs from the ground state's by a strain of up to 2.0% and shifts of up to 0.03 Å. A start with parallel spins that is relaxed from there reaches no clearly lower form."]}}